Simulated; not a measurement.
{"title": "The residual resistivity of amorphous Ru65C35", "composition, at.%": {"Ru": 65.0, "C": 35.0}, "series": ["The residual resistivity of amorphous Ru–C"], "method": "The Kubo–Greenwood formula, summed by our own script on the levels and velocities of plane-wave PAW DFT in VASP 6.6.1, in r²SCAN, PBEsol and LDA, all on structures that PBEsol relaxed at 520 eV on 2×2×2 k-points. Each method has one self-consistent run on each cell, on 8 other inequivalent k-points, at 400 eV, with a Gaussian smearing of 0.1 eV and the PBE PAW datasets C and Ru. The runs have no spin, and no moments were tried. A periodic cell conducts perfectly by itself, so each one's conductivity, as a mean over directions, was summed with an added scattering rate η of 0.1 to 0.5 eV (a Lorentzian's half width), and fitted to 1/(ρ + aη) + cη. The result is the cells' mean ρ, and the extrapolation is our own. The atoms are at rest, so it leaves out phonons, as well as grain boundaries, surfaces, spin–orbit coupling and localisation beyond the cell.", "structures found by": "Three glasses of 140 atoms in a cube were quenched on the learned potential PET-MAD-XS, which has no spin, with every mass set to 40 u. Each random packing was held at 4200 K for 4 ps, cooled to 1260 K at a fixed volume, in 20 ps, and then further at zero pressure. The learned potential PET-MAD relaxed its atoms, and PBEsol then relaxed those and its volume. That is a far faster quench than any real one, and a deposited film may be less dense, differently ordered, partly crystalline or of several phases.", "our tests": "We haven't tested the size of the glass's cell, or the speed of its quench.", "lab check": "This method missed its lab check on glasses. r²SCAN (or PBEsol, for one with moments) was off by a factor of 1.5 on average, where our limit for passing is 1.35, against the measured resistivities of 14 amorphous alloys of transition metals with Si, Al or N. It was too low for 12 of them, and sevenfold too low for the richest in Si. It also put two of Ti with Si in the wrong order, among three pairs that differ only in composition. All were of two elements, only one had N, and none had Cu, Ru, Rh, Ir, B, C, O or two transition metals.", "doubts": ["Some of these results are doubtful; see the notes after them."], "results": {"r²SCAN": {"the residual resistivity, in µΩ·cm": 134, "the same from each cell alone, µΩ·cm": [137, 139, 126], "the same from η of 0.2 to 0.6 eV, µΩ·cm": 133, "states at the Fermi level, per eV and atom": 0.72}, "PBEsol": {"the residual resistivity, in µΩ·cm": 131, "the same from each cell alone, µΩ·cm": [133, 136, 124], "the same from η of 0.2 to 0.6 eV, µΩ·cm": 130, "states at the Fermi level, per eV and atom": 0.76}, "LDA": {"the residual resistivity, in µΩ·cm": 131, "the same from each cell alone, µΩ·cm": [133, 136, 124], "the same from η of 0.2 to 0.6 eV, µΩ·cm": 130, "states at the Fermi level, per eV and atom": 0.76}}, "the methods' range, as % of their mean": 2, "each element's rough share of the states at the Fermi level within the atoms' spheres, in r²SCAN, %": {"Ru": 97, "C": 3}, "the relaxed cells, in PBEsol": {"density, g/cm³": 10.3, "shortest and typical distance from an atom of the first element to the nearest of the second, Å": {"C–C": [1.4, 2.87], "C–Ru": [1.9, 1.99], "Ru–Ru": [2.35, 2.61]}}, "the first cell": {"vectors, Å": [[11.658, 0.0, 0.0], [0.0, 11.658, 0.0], [0.0, 0.0, 11.658]], "atoms, Å": [["C", 4.44, 4.04, 8.6], ["C", 5.43, 0.55, 10.04], ["C", 7.32, 7.42, 1.46], ["C", 11.39, 8.68, 8.77], ["C", 6.26, 9.69, 2.93], ["C", 4.12, 6.45, 2.22], ["C", 2.83, 0.05, 5.02], ["C", 6.56, 4.54, 2.22], ["C", 1.44, 7.01, 3.4], ["C", 5.8, 6.07, 10.83], ["C", 11.43, 5.77, 7.29], ["C", 9.9, 11.5, 1.48], ["C", 10.11, 2.52, 6.0], ["C", 3.44, 3.27, 3.55], ["C", 0.85, 5.08, 9.84], ["C", 4.62, 3.31, 0.44], ["C", 9.12, 2.85, 2.47], ["C", 2.69, 2.21, 10.35], ["C", 6.03, 7.61, 8.0], ["C", 10.34, 9.88, 3.76], ["C", 2.35, 7.43, 7.55], ["C", 7.36, 2.98, 8.12], ["C", 7.98, 0.24, 4.99], ["C", 6.76, 7.35, 4.56], ["C", 10.91, 2.64, 8.81], ["C", 0.07, 1.52, 3.02], ["C", 1.94, 2.82, 6.36], ["C", 8.36, 4.78, 5.37], ["C", 6.66, 9.57, 10.24], ["C", 9.06, 5.92, 8.85], ["C", 11.07, 6.76, 0.04], ["C", 11.47, 11.65, 6.97], ["C", 5.74, 1.41, 3.62], ["C", 8.86, 0.52, 9.1], ["C", 8.52, 9.56, 7.65], ["C", 1.19, 4.14, 1.33], ["C", 9.63, 6.13, 3.3], ["C", 2.98, 6.16, 7.35], ["C", 3.84, 8.78, 5.22], ["C", 4.1, 9.12, 11.59], ["C", 7.83, 2.39, 11.31], ["C", 5.98, 11.12, 6.79], ["C", 0.84, 10.85, 10.62], ["C", 3.43, 10.76, 7.97], ["C", 11.59, 2.23, 11.28], ["C", 11.58, 4.46, 4.35], ["C", 9.61, 9.24, 11.06], ["C", 2.62, 0.77, 1.49], ["C", 0.27, 8.25, 5.46], ["Ru", 7.18, 5.58, 0.52], ["Ru", 5.32, 3.36, 4.41], ["Ru", 9.17, 2.11, 7.9], ["Ru", 6.17, 1.13, 5.54], ["Ru", 7.9, 7.76, 7.23], ["Ru", 0.68, 6.22, 5.06], ["Ru", 9.64, 7.81, 9.21], ["Ru", 5.0, 5.9, 7.77], ["Ru", 3.01, 8.24, 1.48], ["Ru", 2.9, 5.29, 9.37], ["Ru", 0.18, 2.06, 7.01], ["Ru", 1.67, 2.46, 2.26], ["Ru", 7.84, 8.4, 3.16], ["Ru", 1.49, 4.7, 7.17], ["Ru", 6.45, 2.82, 1.08], ["Ru", 10.61, 7.47, 6.69], ["Ru", 6.37, 11.11, 11.45], ["Ru", 2.06, 8.85, 6.13], ["Ru", 8.49, 10.3, 9.64], ["Ru", 7.17, 1.44, 9.55], ["Ru", 2.67, 3.78, 11.63], ["Ru", 5.35, 7.99, 10.14], ["Ru", 5.43, 7.79, 5.96], ["Ru", 10.55, 11.06, 11.25], ["Ru", 0.4, 7.67, 1.65], ["Ru", 10.74, 1.73, 1.35], ["Ru", 10.57, 7.91, 3.87], ["Ru", 8.19, 0.71, 0.89], ["Ru", 1.46, 0.98, 11.5], ["Ru", 3.89, 10.81, 1.01], ["Ru", 0.74, 6.93, 8.74], ["Ru", 4.32, 10.43, 9.94], ["Ru", 10.68, 4.66, 8.87], ["Ru", 10.49, 10.03, 7.69], ["Ru", 7.76, 1.73, 3.33], ["Ru", 10.4, 4.53, 6.07], ["Ru", 5.73, 3.35, 7.11], ["Ru", 2.64, 0.58, 9.21], ["Ru", 5.27, 4.2, 10.4], ["Ru", 8.11, 2.89, 5.67], ["Ru", 5.67, 8.66, 1.26], ["Ru", 1.86, 11.55, 6.84], ["Ru", 3.44, 1.85, 5.38], ["Ru", 4.45, 4.36, 2.14], ["Ru", 1.42, 9.75, 8.96], ["Ru", 0.99, 1.16, 4.66], ["Ru", 5.03, 0.67, 8.06], ["Ru", 1.85, 3.84, 4.6], ["Ru", 11.45, 4.16, 11.56], ["Ru", 4.23, 10.6, 5.99], ["Ru", 11.53, 11.13, 2.76], ["Ru", 1.28, 10.08, 0.85], ["Ru", 3.39, 7.16, 4.04], ["Ru", 6.66, 10.23, 4.84], ["Ru", 1.44, 9.05, 3.54], ["Ru", 6.3, 9.6, 8.17], ["Ru", 9.09, 9.5, 5.5], ["Ru", 8.76, 11.0, 3.29], ["Ru", 8.04, 4.9, 7.43], ["Ru", 2.78, 8.13, 10.43], ["Ru", 3.65, 5.41, 5.59], ["Ru", 9.49, 5.81, 10.92], ["Ru", 10.48, 2.83, 3.92], ["Ru", 7.88, 8.19, 11.33], ["Ru", 11.2, 5.13, 2.54], ["Ru", 7.94, 11.47, 7.17], ["Ru", 3.26, 2.65, 7.87], ["Ru", 9.84, 1.87, 10.41], ["Ru", 10.03, 9.32, 1.45], ["Ru", 0.03, 0.41, 9.03], ["Ru", 1.15, 3.09, 9.42], ["Ru", 4.21, 1.74, 2.41], ["Ru", 9.46, 6.88, 1.53], ["Ru", 11.6, 8.57, 10.91], ["Ru", 8.25, 4.59, 3.27], ["Ru", 2.47, 11.31, 3.11], ["Ru", 4.16, 6.24, 0.21], ["Ru", 11.63, 10.27, 5.32], ["Ru", 6.33, 5.4, 5.49], ["Ru", 6.21, 11.53, 2.37], ["Ru", 8.6, 6.69, 5.02], ["Ru", 4.34, 9.58, 3.42], ["Ru", 4.25, 1.46, 11.34], ["Ru", 6.01, 6.43, 2.88], ["Ru", 1.41, 6.26, 11.36], ["Ru", 7.98, 3.89, 9.88], ["Ru", 9.02, 3.65, 0.7], ["Ru", 7.19, 6.35, 9.42], ["Ru", 2.12, 5.7, 2.13], ["Ru", 3.78, 8.76, 8.08], ["Ru", 9.94, 0.6, 5.51]]}, "notes_on_the_results": {"doubts": ["Up to 4 of a cell's light atoms ended within 1.6 Å of another, and so are bonded to each other.", "A relaxation stopped early, with forces of up to 0.11 eV/Å and pressures of up to 0.0 GPa."]}, "run_times": ["melting and quenching, on the learned potential PET-MAD-XS, 3 runs (140 atoms): 1,166 to 1,182 s each on 4 vCPUs (AMD EPYC).", "relaxations with the learned potential PET-MAD, and not DFT, 3 runs (140 atoms): 25 to 43 s each on 4 vCPUs (AMD EPYC).", "PBEsol relaxation, in VASP, 8 runs (140 atoms): 383 to 3,681 s each on 32 vCPUs (AMD EPYC).", "r²SCAN single point with optical matrix elements, in VASP, 3 runs (140 atoms): 708 to 1,381 s each on 32 vCPUs (AMD EPYC).", "PBEsol single point with optical matrix elements, in VASP, 3 runs (140 atoms): 456 to 2,404 s each on 32 vCPUs (AMD EPYC, Intel Xeon).", "LDA single point with optical matrix elements, in VASP, 3 runs (140 atoms): 481 to 1,334 s each on 32 vCPUs (AMD EPYC)."]}